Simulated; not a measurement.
{"formula": "Mg2CdZnS4", "space_group": "I-42m", "property": "point defect", "of": {"defect": "Li on Mg's site"}, "method": {"name": "r²SCAN supercell at one k-point, searched from several starting structures in PBEsol, corrected for its size, and set against HSE06's band edges", "program": "VASP 6.6.1, with our DFT code for the band edges and the permittivity, and pydefect 0.10.1 for the correction", "known_error": "Twenty-four acceptors' levels were 0.26 eV from measured ones on average, and mostly too deep, and localised holes were up to 0.8 eV too deep; formation energies were 0.5 eV off for Schottky and Frenkel pairs, nearly all in halides, and a like calculation of neutral oxygen vacancies was 0.8 eV off."}, "notes": ["Charges from +3 to −1 were calculated, in a supercell of 48 atoms whose images lie 10.6 Å apart. There, at one mean-value k-point, away from Γ, VASP relaxed 15 defect structures with PBEsol, and then, with r²SCAN, the best at each charge that the defect held. A relaxation stops, often at its first step in the second functional, once it is predicted to gain under 4 meV more in the first or 8 meV in the second, and that gain is counted. One that runs out of steps may have up to 50 meV left. The size correction (after Kumagai and Oba) uses a static permittivity of 7.4 to 7.5 by axis.", "The remaining notes are on the crystal's structure and ground state.", "The gap in r²SCAN is typically 20 to 30% too narrow, by our tests."], "caution": "Some of these results are doubtful; see the notes after them.", "values": {"host_band_gap_eV": 3.46, "stable_charges": [1, 0, -1], "transition_levels": [{"charges": "+1/0", "above_valence_band_eV": null, "below_conduction_band_eV": null}, {"charges": "0/-1", "above_valence_band_eV": 0.86, "below_conduction_band_eV": 2.6, "kind": "hole localised at the defect"}], "formation_energy_with_fermi_level_at_valence_band_top_eV": {"+1": 0.67, "0": 1.12, "-1": 1.99}, "formation_energy_with_fermi_level_in_mid_gap_eV": 0.26, "growth_for_these_energies": {"favours_the_defect": "most", "chemical_potentials_from_elements_at_0_K_eV": {"Li": -2.27, "Mg": -3.35}, "in_equilibrium_with": ["the phases into which the crystal would decompose, in its place", "elemental S", "solid MgS from the Materials Project", "solid Li₂S from the Materials Project"]}, "unpaired_electrons": {"+1": 0, "0": 1, "-1": 0}, "capture_of_a_carrier": {"charge_before": 0, "captures": "electron", "zero_phonon_line_eV": 2.6, "relaxation_energy_eV": 0.72, "mean_phonon_energy_meV": 30, "huang_rhys_factor": 24.5, "classical_barrier_to_nonradiative_capture_eV": 1.21, "emission_peak_if_radiative_eV": 1.87, "emission_width_at_300_K_eV": 0.48}}, "structure": {"cell": {"a": 5.669, "c": 11.184}, "sites": [["Mg", "4d", 0, 0.5, 0.25], ["Cd", "2a", 0, 0, 0], ["Zn", "2b", 0, 0, 0.5], ["S", "8i", 0.2348, 0.2348, 0.3748]], "relaxed_in": "r²SCAN", "starting_structure": "a calculated one from the Alexandria database"}, "ground_state": {"method": "r²SCAN", "program": "our DFT code", "energy_above_hull_meV_per_atom": 22, "magnetic_order": "none"}, "notes_on_the_results": {"notes": ["Aligned by the mean electrostatic potential, HSE06's valence-band top lies 0.44 eV below r²SCAN's, and its conduction-band bottom 0.12 eV above r²SCAN's, whose gap is 2.90 eV with the supercell's settings. Unless it is said below, a deep level stays put while those edges move, so its depth changes by that edge's shift.", "The level (+1/0) isn't settled, since if the localised hole comes out too deep, it comes out too near the valence band. The crossing (+1/−1) doesn't depend on that, and lies 0.66 eV above the valence-band top. At the level (0/−1) the hole is localised on a single S (one with 1 Cd, 1 Li, 1 Mg and 1 Zn neighbours). Its energy is taken from the orbital that it empties, in the distorted cell with that orbital filled, since r²SCAN would spread it out, and moves with the valence-band top from r²SCAN to HSE06.", "At a charge of −1, it has 4 S at 2.41 Å, where Mg had 4 S at 2.45 Å. At a charge of +1, it has 4 S at 2.28 to 2.41 Å, where Mg had 4 S at 2.45 Å, and lies 0.4 Å off the site, and one S atom has moved 1.1 Å off its site, and two S have formed a bond of 2.11 Å. At a charge of 0 the defect has the localised hole. 66% of its orbital is on one S, with 7% on another S nearby. The first S's bond to Zn, of 2.31 Å, lengthens by 0.10 Å, its bond to Li, of 2.41 Å, lengthens by 0.44 Å, its bond to Mg, of 2.41 Å, lengthens by 0.11 Å, and its bond to Cd, of 2.51 Å, lengthens by 0.11 Å. The S moves 0.32 Å relative to those neighbours.", "These energies put the crystal 22 meV per atom above its competing phases of other formulas, which is within the functional's error, so it is taken as level with them, which narrows the chemical potentials' range or fixes them.", "At a charge of 0 the defect can capture an electron from the conduction-band bottom, which frees 2.60 eV. The atoms then move, by 3.9 amu^½ Å in mass-weighted distance, and give 0.72 eV to phonons, so the emission peaks at 1.87 eV. Of that relaxation, 0.18 eV is the correction for the cell's size, mostly for the ions' polarisation beyond it. The motion and its forces are only those within the cell. By the forces that set off that motion, the phonons' mean energy is 30 meV, and so the Huang–Rhys factor is 24. That makes the band 0.35 eV wide at half its height in the cold, and 0.48 eV at 300 K. The two states' parabolas cross 1.2 eV up, which is the classical barrier to capture without light. Any error in HSE06's gap passes into these energies. Stiff modes rule the phonons' mean energy, so the Huang–Rhys factor is a lower bound. In our tests in GaN, this method's emission peaks were 0.15 to 0.9 eV too low.", "These numbers aren't settled, and are only for information. Counted from the valence-band top, the runs put the level (+1/0) at 0.45 eV.", "With the Fermi level less than 1.47 eV below the conduction-band bottom its energy is below zero, so it would form until it had pushed the Fermi level back.", "The charge 0 is stable by only 0.21 eV, which is within this method's error, so it may not be stable at all. This Li has no valence electron left to give once the defect's charge is −1, so at +1 the further holes are on the host's atoms. Only the nearest neighbours are listed, so longer bonds may be left out. HSE06 often makes so wide a gap too narrow, by a few tenths of an eV or, in the widest, by over 2 eV, so levels may lie further from one edge or both than is given, and one just inside the true gap may be missed. The edges' error also passes into the formation energies of charged states, and of those with a shallow or localised carrier."]}, "run_times": {"this_property": ["Our DFT code, r²SCAN single point (8 atoms, 75 k-points): 8 s on 4 vCPUs (AMD EPYC).", "Our DFT code, HSE06 single point (8 atoms, 75 k-points): 28 s on 16 vCPUs (AMD EPYC).", "Our DFT code, r²SCAN single point with band energies (8 atoms, 5×5×5 k-mesh, bands at 4 k-points): 10 s on 4 vCPUs (AMD EPYC).", "Our DFT code, r²SCAN DFPT Γ-point phonons, permittivity and Born charges with their ground state (8 atoms, 75 k-points, further k-points of its own for the field's response): 15 s on 16 vCPUs (AMD EPYC).", "pydefect, finite-size charge corrections, 20 runs: 1 to 4 s each on 4 vCPUs, summing to 45 s.", "Its runs, timed or not, include those on the perfect crystal, and any on an element, but not those behind its hull of competing phases."]}}